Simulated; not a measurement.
{"formula": "Ba6PtIn2O", "space_group": "Fm-3m", "property": "relaxed structure and formation energy", "method": {"name": "r²SCAN", "program": "our DFT code", "known_error": "On alloys and other crystals with few anions or none in our tests, it missed measured formation enthalpies by 0.05 eV per atom and volumes by 1.5% on average. Its competing phases and elements may have used any of our builds. Put on one zero, their energies agreed within 0.13 meV per atom in nine of ten, but about one magnetic run in fifty ended in another state."}, "notes": ["A learned potential took the relaxation's first steps, and DFT finished it. No distortion of lower symmetry was looked for, except any that an order of spins or orbitals brings, so the crystal may be unstable against one.", "The values with spin–orbit coupling rest on a further run, with no atom moved and the spins started along c. All the others leave it out. In our tests on six compounds, our DFT code and VASP differed by 0.01 eV per atom on average in the coupling's effect on the formation energy.", "The hull is built from a list of measured and predicted phases of these elements, in the same method. Most of those were relaxed by a learned potential and then loosely by DFT, which in a few left the potential's cell as it was.", "In our tests the cohesive energies of 22 transition metals missed by 0.4 eV per atom on average, and a compound carries its elements' errors in proportion.", "The states at the Fermi level are averaged over about 0.1 eV.", "The formation energy is relative to bcc Ba, fcc Pt, tetragonal In and O₂ molecules.", "Our list of phases has no other structure of this formula, so none was compared."], "caution": "Some of these results are doubtful; see the notes after them.", "structure": {"cell": {"a": 11.55}, "sites": [["Ba", "24e", 0.263, 0, 0], ["Pt", "4a", 0, 0, 0], ["In", "8c", 0.25, 0.25, 0.25], ["O", "4b", 0.5, 0.5, 0.5]], "relaxed_in": "r²SCAN", "before_relaxation": {"source": "a calculated one from the Alexandria database", "space_group": "Fm-3m", "cell": {"a": 11.682}, "sites": [["Ba", "24e", 0.2627, 0, 0], ["Pt", "4a", 0, 0, 0], ["In", "8c", 0.25, 0.25, 0.25], ["O", "4b", 0.5, 0.5, 0.5]]}}, "values": {"formation_energy_eV_per_atom": -0.947, "energy_above_hull_meV_per_atom": 86, "cohesive_energy_eV_per_atom": 3.5, "band_gap_eV": 0.0, "states_at_fermi_level_per_eV_per_atom": 0.52, "unenhanced_sommerfeld_coefficient_mJ_per_K2_per_mol_of_atoms": 1.23, "density_g_per_cm3": 5.45, "volume_Å3_per_atom": 38.52, "magnetic_order": "ferromagnetic", "kind_of_order_is_decided_in_this_method": true, "net_moment_μB_per_formula_unit": 1.77, "formation_energy_with_spin_orbit_eV_per_atom": -0.932, "band_gap_with_spin_orbit_eV": 0.0, "states_at_fermi_level_with_spin_orbit_per_eV_per_atom": 0.53, "dimensions_of_bonding": 3, "is_polar": false, "nearest_neighbours_Å": {"Ba–O": 2.74, "Ba–Pt": 3.04, "Ba–In": 4.09}, "neighbours": {"Ba": "1 O at 2.74 Å, 1 Pt at 3.04 Å (O–Ba–Pt 180°), 4 Ba at 3.87 Å and 4 In at 4.09 Å", "Pt": "6 Ba at 3.04 Å [octahedron]", "In": "12 Ba at 4.09 Å [cuboctahedron]", "O": "6 Ba at 2.74 Å [OBa₆ octahedron]"}, "lowest_mixture_of_other_formulas": [{"formula": "Ba3InO", "space_group": "Pm-3m", "share_of_atoms": 0.5, "formation_energy_eV_per_atom": -1.4, "structure_is_from": "OQMD"}, {"formula": "Ba2Pt", "space_group": "R-3m", "share_of_atoms": 0.3, "formation_energy_eV_per_atom": -0.723, "structure_is_from": "Alexandria"}, {"formula": "BaIn", "space_group": "Cmcm", "share_of_atoms": 0.2, "formation_energy_eV_per_atom": -0.579, "structure_is_from": "the Materials Project"}], "energy_above_that_mixture_meV_per_atom": 86}, "notes_on_the_results": {"notes": ["DFT often gives a metal weak moments that the real one lacks, so this one's may not be real."]}, "run_times": {"relaxation_and_ground_state": ["The learned potential PET-MAD, first guess at the structure, which DFT may not use (10 atoms): 12 s on 4 vCPUs (AMD EPYC).", "Our DFT code, r²SCAN single point, 6 runs (10 atoms): from 8 s (5×5×5 k-mesh, light settings) to 21 s (5×5×5 k-mesh, spin-polarised, light settings) on 4 vCPUs (Intel Xeon), summing to 86 s.", "Our DFT code, r²SCAN single point (20 atoms, 54 k-points, spin-polarised, light settings): 63 s on 16 vCPUs (Intel Xeon).", "Our DFT code, r²SCAN relaxation (10 atoms, 5×5×5 k-mesh, 5 steps): 17 s on 4 vCPUs (Intel Xeon).", "Our DFT code, r²SCAN relaxation, 2 runs (10 atoms, 6×6×6 k-mesh): 4 s (2 steps) and 20 s (spin-polarised, 3 steps) on 16 vCPUs.", "Our DFT code, r²SCAN single point with band energies (10 atoms, 6×6×6 k-mesh, bands at 29 k-points, spin-polarised): 19 s on 16 vCPUs (Intel Xeon).", "Our DFT code, r²SCAN single point with density of states (10 atoms, 4×4×4 k-mesh, 8×8×8 k-mesh for the density of states, spin-polarised): 18 s on 16 vCPUs (Intel Xeon).", "Our DFT code, r²SCAN+SOC single point with density of states (10 atoms, 4×4×4 k-mesh, 8×8×8 k-mesh for the density of states): 68 s on 16 vCPUs (Intel Xeon).", "Together these used 59 vCPU-minutes."]}}